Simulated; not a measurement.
{"formula": "NaCaOF", "space_group": "P4/mmm", "property": "band gap", "method": {"name": "HSE06, without phonons or spin–orbit coupling, but for the values that name the coupling", "program": "dft", "known_error": "In our tests on crystals other than halides to which it gave 4 to 6 eV, HSE06 missed 14 measured band gaps by 0.4 eV on average, nearly always too narrow, and 28 edges of absorption by as much, either way."}, "values": {"band_gap_eV": 5.16, "gap_type": "direct", "valence_top_at": "Γ", "conduction_bottom_at": "Γ", "least_direct_gap_eV": 5.16, "band_gap_with_spin_orbit_eV": 5.15}, "structure": {"cell": {"a": 3.321, "c": 4.766}, "sites": [["Na", "1a", 0, 0, 0], ["Ca", "1d", 0.5, 0.5, 0.5], ["O", "1b", 0, 0, 0.5], ["F", "1c", 0.5, 0.5, 0]], "relaxed_in": "r²SCAN", "starting_structure": "a calculated one from the Alexandria database"}, "ground_state": {"method": "r²SCAN", "program": "dft", "energy_above_hull_meV_per_atom": 57, "band_gap_eV": 4.19, "magnetic_order": "none"}, "notes_on_the_results": {"notes": ["The gap with spin–orbit coupling is HSE06's, less the 0.01 eV that the coupling takes from the gap in r²SCAN on this structure."]}, "run_times": {"this_property": ["HSE06 single point with band energies (4 atoms, 108 k-points, bands at 1 k-point): 7 s on 16 vCPUs (Intel Xeon).", "r²SCAN+SOC single point with band energies (4 atoms, 245 k-points, with a search for the band edges over many further k-points): 9 s on 4 vCPUs (Intel Xeon).", "Together these used 2.5 vCPU-minutes.", "Of these, the runs added for a study of the band edges with spin–orbit coupling (methods run: r²SCAN+SOC) used 36 vCPU-seconds.", "A calculation may also rest on runs that weren't added for it."]}}